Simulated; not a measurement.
{"formula": "Sc6In2O", "space_group": "Fm-3m", "property": "dilute substitutional solute", "of": {"solute": "Ag"}, "method": {"name": "r²SCAN supercell, relaxed in a fixed cell and corrected for its strain", "program": "dft", "known_error": "In pure non-magnetic metals, plain r²SCAN missed 22 measured heats of solution by 0.13 eV on average and up to 0.5, 32 changes of volume by 0.6 Å³ and up to 3.8, with transition metals' the worst, and 18 bindings with a vacancy by 0.07 eV and up to 0.2, and all three heats at saturation were 0.3 to 0.7 eV too high; no compound was checked; no magnet was checked in this functional."}, "notes": ["One atom of Ag took the place of one of In or Sc or O in a ferromagnetic supercell of 54 atoms that repeats every 11.0 Å, and the atoms were relaxed in the fixed cell. Each of three unlike sites was calculated.", "The remaining notes are on the crystal's structure and ground state.", "r²SCAN can give a metal moments that are too large, or that the real one lacks, and can choose the wrong order."], "values": {"replaces": "In", "heat_of_solution_from_its_element_eV": -0.41, "chemical_potential_of_the_replaced_atom_for_that_heat_from_its_element_eV": -1.53, "heat_of_solution_at_saturation_eV": 0.43, "change_of_volume_Å3_per_solute_atom": -3.9}, "structure": {"cell": {"a": 8.981}, "sites": [["Sc", "24e", 0.2504, 0, 0], ["In", "8c", 0.25, 0.25, 0.25], ["O", "4a", 0, 0, 0]], "relaxed_in": "r²SCAN", "starting_structure": "a calculated one from the Alexandria database"}, "ground_state": {"method": "r²SCAN", "program": "dft", "energy_above_hull_meV_per_atom": 24, "magnetic_order": "ferromagnetic"}, "notes_on_the_results": {"notes": ["Its heat of solution on In is −0.41 eV, counted from fcc Ag (space group Fm-3m), so dissolving it gives off heat. By these energies the host lies above a mixture of other phases, and so can't grow in equilibrium. The conditions that those would set stand in for its growth, and of them the one that favours the solute most is taken, with a chemical potential, counted from the element at 0 K, of −1.53 eV for In, in equilibrium with elemental Sc and solid Sc₃In from the Materials Project. The heat would be 0.49 eV on Sc and 2.79 eV on O, in the growth that favours each. So those differences needn't be site preferences. The Ag prefers the site of In to that of Sc by 1.00 eV where the host is grown poorest in In, and the site of In to that of Sc by 0.61 eV where it is poorest in Sc or O. At saturation the heat on In is 0.43 eV, with chemical potentials, counted from the elements at 0 K, of −0.56 eV for Ag and −1.24 eV for In, in equilibrium with solid Sc₃InO from OQMD and solid Sc₃AgO from OQMD. That heat depends on how stable solid Sc₃InO and solid Sc₃AgO really are, for which only a predicted structure was used. The higher the heat at saturation, the less dissolves. The host lies 24 meV per atom above its competing phases of other formulas, and is taken as level with them for the chemical potentials, which is a convention: setting them by the host and some of those phases could move a heat by many times that much.", "With the Ag on In, relaxing moves the nearest atoms: 12 Sc by 0.02 Å inwards. The Ag stays on the site, and as nearest neighbours has 12 Sc at 3.16 Å. By the cell's stress and the host's bulk modulus, each atom of Ag would shrink the crystal by 3.9 Å³, or 19% of a mean atom's volume. The Ag has next to no moment. It changes the crystal's net moment by −1.99 μB.", "On Sc the Ag would change the volume by −0.7 Å³, and has 8 Sc at 2.86 to 3.42 Å, 1 O at 2.96 Å and 4 In at 3.25 Å. On O it would change the volume by +34.2 Å³, and has 6 Sc at 2.57 Å.", "No site between the atoms was calculated. Each cell was relaxed again after the Ag had been pushed 0.3 Å off its place, so that no symmetry could hold it. That gained no more than 0.02 eV. A lower form may still have been missed. Zero-point motion and the entropy of vibrations are left out."]}, "run_times": {"this_property": ["Choice of a supercell: 2 s on 16 vCPUs (AMD EPYC).", "r²SCAN single point, 3 runs (9 atoms, 810 k-points, spin-polarised): 1.8 to 1.9 min each on 4 vCPUs (Intel Xeon), summing to 5.6 min.", "r²SCAN single point, 9 runs (54 atoms, spin-polarised): from 28 s (20 k-points) to 7.8 min (135 k-points) on 16 vCPUs, summing to 29 min.", "r²SCAN relaxation in a fixed cell, 9 runs (54 atoms, 20 k-points, spin-polarised): from 79 s (4 steps) to 7.5 min (7 steps) on 16 vCPUs, summing to 26 min.", "Together these used 15 vCPU-hours.", "Its runs, timed or not, include those on the perfect crystal, but not any shared ones behind its elements' energies and its competing phases."]}}